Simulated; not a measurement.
{"formula": "K5Pr4Si4O16F", "space_group": "I-4", "property": "infrared spectrum", "method": {"name": "r²SCAN, from the harmonic vibrations at Γ and the Born charges", "program": "our DFT code", "known_error": "In our tests of r²SCAN on 200 measured infrared and Raman lines of 41 crystals, half of the frequencies were within 1.6% and nine in ten within 7%, soft ones worst, but no intensity was compared with a measurement; none of those tests used our PAW files with 4f in the core."}, "notes": ["By symmetry, the optical modes are 21A, seen in Raman spectra alone; and 22B + 22E, seen in both Raman and infrared spectra.", "Only a few kinds of bond are examined in naming a mode's motion, so it may also stretch others.", "The lines are at their harmonic, transverse frequencies. Stability away from Γ wasn't calculated. Intensities are areas, averaged over directions and for a mole of the formula as it's written. A relative one has the largest as 100, and is null where symmetry forbids the line. Brackets give the direction of the field that is absorbed. Only the main shares of the kinetic energy are given.", "The remaining notes are on the crystal's structure and ground state.", "Pr is calculated as trivalent, with its 4f electrons held in the core, so their moment and levels are left out. Its PAW file is pslibrary's, regenerated with an added f projector that was set by agreement with VASP.", "Pr's filled 4f level can really lie above the anions' bands, and narrow the gap greatly.", "The gap in r²SCAN is usually too narrow, unless a real 4f level lies inside it."], "caution": "Some of these results are doubtful; see the notes after them.", "structure": {"cell": {"a": 12.409, "c": 5.521}, "sites": [["K", "2a", 0, 0, 0], ["K", "8g", 0.0924, 0.3975, 0.5003], ["Pr", "8g", 0.1177, 0.8156, 0.4827], ["Si", "8g", 0.1042, 0.2453, 0.991], ["O", "8g", 0.0357, 0.2057, 0.7539], ["O", "8g", 0.0507, 0.1973, 0.2389], ["O", "8g", 0.116, 0.3764, 0.0046], ["O", "8g", 0.1997, 0.7737, 0.0538], ["F", "2b", 0, 0, 0.5]], "relaxed_in": "r²SCAN", "starting_structure": "a calculated one from the Materials Project"}, "values": {"infrared_active_lines": 44, "strongest_line_cm-1": 884, "its_intensity_km_per_mol": 2535, "total_intensity_km_per_mol": 18172, "highest_polar_longitudinal_frequency_cm-1": 988, "lines": [{"frequency_cm-1": 93, "symmetry": "A", "relative_intensity": null, "raman_active": true, "kinetic_energy": "Pr 80%"}, {"frequency_cm-1": 96, "symmetry": "E (⊥ c)", "relative_intensity": 0, "raman_active": true, "kinetic_energy": "Pr 83%"}, {"frequency_cm-1": 100, "symmetry": "B (∥ c)", "relative_intensity": 0, "raman_active": true, "kinetic_energy": "Pr 71%, O 19%"}, {"frequency_cm-1": 112, "symmetry": "A", "relative_intensity": null, "raman_active": true, "kinetic_energy": "Pr 81%"}, {"frequency_cm-1": 117, "symmetry": "E (⊥ c)", "relative_intensity": 0, "raman_active": true, "kinetic_energy": "K 41%, Pr 39%"}, {"frequency_cm-1": 124, "symmetry": "B (∥ c)", "relative_intensity": 0, "raman_active": true, "kinetic_energy": "K 73%, Pr 21%"}, {"frequency_cm-1": 126, "symmetry": "E (⊥ c)", "relative_intensity": 1, "raman_active": true, "kinetic_energy": "K 72%"}, {"frequency_cm-1": 129, "symmetry": "A", "relative_intensity": null, "raman_active": true, "kinetic_energy": "O 58%, K 25%"}, {"frequency_cm-1": 137, "symmetry": "A", "relative_intensity": null, "raman_active": true, "kinetic_energy": "K 86%"}, {"frequency_cm-1": 143, "symmetry": "B (∥ c)", "relative_intensity": 0, "raman_active": true, "kinetic_energy": "K 58%, Pr 37%"}, {"frequency_cm-1": 144, "symmetry": "E (⊥ c)", "relative_intensity": 4, "raman_active": true, "kinetic_energy": "K 60%, Pr 20%"}, {"frequency_cm-1": 145, "symmetry": "B (∥ c)", "relative_intensity": 21, "raman_active": true, "kinetic_energy": "K 46%, O 45%"}, {"frequency_cm-1": 156, "symmetry": "B (∥ c)", "relative_intensity": 0, "raman_active": true, "kinetic_energy": "K 80%"}, {"frequency_cm-1": 158, "symmetry": "E (⊥ c)", "relative_intensity": 7, "raman_active": true, "kinetic_energy": "K 71%"}, {"frequency_cm-1": 159, "symmetry": "A", "relative_intensity": null, "raman_active": true, "kinetic_energy": "Pr 52%, O 23%, K 20%"}, {"frequency_cm-1": 164, "symmetry": "A", "relative_intensity": null, "raman_active": true, "kinetic_energy": "K 41%, Pr 36%, O 21%"}, {"frequency_cm-1": 168, "symmetry": "E (⊥ c)", "relative_intensity": 5, "raman_active": true, "kinetic_energy": "K 75%"}, {"frequency_cm-1": 172, "symmetry": "B (∥ c)", "relative_intensity": 11, "raman_active": true, "kinetic_energy": "O 44%, K 38%"}, {"frequency_cm-1": 180, "symmetry": "A", "relative_intensity": null, "raman_active": true, "kinetic_energy": "O 64%, K 27%", "motion": "turns SiO₄ groups"}, {"frequency_cm-1": 185, "symmetry": "B (∥ c)", "relative_intensity": 16, "raman_active": true, "kinetic_energy": "O 59%, F 23%"}, {"frequency_cm-1": 189, "symmetry": "E (⊥ c)", "relative_intensity": 7, "raman_active": true, "kinetic_energy": "O 79%", "motion": "turns SiO₄ groups"}, {"frequency_cm-1": 196, "symmetry": "A", "relative_intensity": null, "raman_active": true, "kinetic_energy": "K 49%, O 38%"}, {"frequency_cm-1": 197, "symmetry": "B (∥ c)", "relative_intensity": 1, "raman_active": true, "kinetic_energy": "K 52%, Pr 22%, O 20%"}, {"frequency_cm-1": 199, "symmetry": "E (⊥ c)", "relative_intensity": 50, "raman_active": true, "kinetic_energy": "O 37%, Pr 31%, K 17%"}, {"frequency_cm-1": 215, "symmetry": "E (⊥ c)", "relative_intensity": 34, "raman_active": true, "kinetic_energy": "O 60%, K 20%", "motion": "stretches Pr–O"}, {"frequency_cm-1": 216, "symmetry": "B (∥ c)", "relative_intensity": 1, "raman_active": true, "kinetic_energy": "Pr 47%, O 34%"}, {"frequency_cm-1": 217, "symmetry": "A", "relative_intensity": null, "raman_active": true, "kinetic_energy": "O 55%, Si 23%, K 20%", "motion": "shifts SiO₄ groups"}, {"frequency_cm-1": 225, "symmetry": "E (⊥ c)", "relative_intensity": 3, "raman_active": true, "kinetic_energy": "O 64%, Si 15%", "motion": "shifts SiO₄ groups"}, {"frequency_cm-1": 228, "symmetry": "A", "relative_intensity": null, "raman_active": true, "kinetic_energy": "O 71%"}, {"frequency_cm-1": 231, "symmetry": "B (∥ c)", "relative_intensity": 3, "raman_active": true, "kinetic_energy": "O 81%", "motion": "turns SiO₄ groups"}, {"frequency_cm-1": 242, "symmetry": "E (⊥ c)", "relative_intensity": 34, "raman_active": true, "kinetic_energy": "O 58%, Si 20%"}, {"frequency_cm-1": 242, "symmetry": "B (∥ c)", "relative_intensity": 21, "raman_active": true, "kinetic_energy": "O 46%, F 40%"}, {"frequency_cm-1": 248, "symmetry": "A", "relative_intensity": null, "raman_active": true, "kinetic_energy": "O 54%, Si 19%, Pr 18%", "motion": "shifts SiO₄ groups"}, {"frequency_cm-1": 251, "symmetry": "A", "relative_intensity": null, "raman_active": true, "kinetic_energy": "O 92%", "motion": "turns SiO₄ groups"}, {"frequency_cm-1": 255, "symmetry": "B (∥ c)", "relative_intensity": 7, "raman_active": true, "kinetic_energy": "O 69%, F 18%"}, {"frequency_cm-1": 258, "symmetry": "E (⊥ c)", "relative_intensity": 2, "raman_active": true, "kinetic_energy": "O 85%", "motion": "turns SiO₄ groups"}, {"frequency_cm-1": 271, "symmetry": "E (⊥ c)", "relative_intensity": 8, "raman_active": true, "kinetic_energy": "O 51%, F 26%"}, {"frequency_cm-1": 283, "symmetry": "B (∥ c)", "relative_intensity": 3, "raman_active": true, "kinetic_energy": "O 57%, Si 35%", "motion": "shifts SiO₄ groups"}, {"frequency_cm-1": 360, "symmetry": "B (∥ c)", "relative_intensity": 0, "raman_active": true, "kinetic_energy": "O 98%", "motion": "bends SiO₄ groups"}, {"frequency_cm-1": 366, "symmetry": "A", "relative_intensity": null, "raman_active": true, "kinetic_energy": "O 99%", "motion": "bends SiO₄ groups"}, {"frequency_cm-1": 370, "symmetry": "E (⊥ c)", "relative_intensity": 0, "raman_active": true, "kinetic_energy": "O 99%", "motion": "bends SiO₄ groups"}, {"frequency_cm-1": 401, "symmetry": "A", "relative_intensity": null, "raman_active": true, "kinetic_energy": "O 97%", "motion": "bends SiO₄ groups"}, {"frequency_cm-1": 406, "symmetry": "B (∥ c)", "relative_intensity": 0, "raman_active": true, "kinetic_energy": "O 97%", "motion": "bends SiO₄ groups"}, {"frequency_cm-1": 433, "symmetry": "E (⊥ c)", "relative_intensity": 0, "raman_active": true, "kinetic_energy": "O 91%", "motion": "bends SiO₄ groups"}, {"frequency_cm-1": 485, "symmetry": "B (∥ c)", "relative_intensity": 5, "raman_active": true, "kinetic_energy": "O 71%, Si 29%", "motion": "bends SiO₄ groups"}, {"frequency_cm-1": 490, "symmetry": "A", "relative_intensity": null, "raman_active": true, "kinetic_energy": "O 73%, Si 27%", "motion": "bends SiO₄ groups"}, {"frequency_cm-1": 496, "symmetry": "E (⊥ c)", "relative_intensity": 42, "raman_active": true, "kinetic_energy": "O 74%, Si 25%", "motion": "bends SiO₄ groups"}, {"frequency_cm-1": 510, "symmetry": "B (∥ c)", "relative_intensity": 11, "raman_active": true, "kinetic_energy": "O 69%, Si 30%", "motion": "bends SiO₄ groups"}, {"frequency_cm-1": 513, "symmetry": "A", "relative_intensity": null, "raman_active": true, "kinetic_energy": "O 78%, Si 21%", "motion": "bends SiO₄ groups"}, {"frequency_cm-1": 520, "symmetry": "E (⊥ c)", "relative_intensity": 27, "raman_active": true, "kinetic_energy": "O 73%, Si 26%", "motion": "bends SiO₄ groups"}, {"frequency_cm-1": 538, "symmetry": "A", "relative_intensity": null, "raman_active": true, "kinetic_energy": "O 76%, Si 23%", "motion": "bends SiO₄ groups"}, {"frequency_cm-1": 539, "symmetry": "E (⊥ c)", "relative_intensity": 2, "raman_active": true, "kinetic_energy": "O 83%, Si 15%", "motion": "bends SiO₄ groups"}, {"frequency_cm-1": 554, "symmetry": "B (∥ c)", "relative_intensity": 0, "raman_active": true, "kinetic_energy": "O 88%", "motion": "bends SiO₄ groups"}, {"frequency_cm-1": 843, "symmetry": "A", "relative_intensity": null, "raman_active": true, "kinetic_energy": "O 98%", "motion": "stretches Si–O symmetrically"}, {"frequency_cm-1": 844, "symmetry": "E (⊥ c)", "relative_intensity": 15, "raman_active": true, "kinetic_energy": "O 96%", "motion": "stretches Si–O symmetrically"}, {"frequency_cm-1": 844, "symmetry": "B (∥ c)", "relative_intensity": 3, "raman_active": true, "kinetic_energy": "O 97%", "motion": "stretches Si–O symmetrically"}, {"frequency_cm-1": 880, "symmetry": "E (⊥ c)", "relative_intensity": 55, "raman_active": true, "kinetic_energy": "O 58%, Si 42%", "motion": "stretches Si–O antisymmetrically"}, {"frequency_cm-1": 882, "symmetry": "A", "relative_intensity": null, "raman_active": true, "kinetic_energy": "O 57%, Si 43%", "motion": "stretches Si–O antisymmetrically"}, {"frequency_cm-1": 884, "symmetry": "B (∥ c)", "relative_intensity": 100, "raman_active": true, "kinetic_energy": "O 56%, Si 44%", "motion": "stretches Si–O antisymmetrically"}, {"frequency_cm-1": 902, "symmetry": "A", "relative_intensity": null, "raman_active": true, "kinetic_energy": "O 55%, Si 45%", "motion": "stretches Si–O antisymmetrically"}, {"frequency_cm-1": 902, "symmetry": "B (∥ c)", "relative_intensity": 62, "raman_active": true, "kinetic_energy": "O 56%, Si 44%", "motion": "stretches Si–O antisymmetrically"}, {"frequency_cm-1": 908, "symmetry": "E (⊥ c)", "relative_intensity": 98, "raman_active": true, "kinetic_energy": "O 58%, Si 42%", "motion": "stretches Si–O antisymmetrically"}, {"frequency_cm-1": 934, "symmetry": "A", "relative_intensity": null, "raman_active": true, "kinetic_energy": "O 56%, Si 44%", "motion": "stretches Si–O antisymmetrically"}, {"frequency_cm-1": 934, "symmetry": "E (⊥ c)", "relative_intensity": 53, "raman_active": true, "kinetic_energy": "O 56%, Si 44%", "motion": "stretches Si–O antisymmetrically"}, {"frequency_cm-1": 944, "symmetry": "B (∥ c)", "relative_intensity": 1, "raman_active": true, "kinetic_energy": "O 56%, Si 43%", "motion": "stretches Si–O antisymmetrically"}]}, "ground_state": {"method": "r²SCAN", "program": "our DFT code", "energy_above_hull_meV_per_atom": 0, "magnetic_order_without_4f_moments": "none"}, "notes_on_the_results": {"notes": ["The second strongest line, at 908 cm⁻¹, is 98% as strong as the strongest, so a small error could make them change places.", "The Born charges, as means over directions and each element's atoms, are 1.20 for K, 3.86 for Pr, 2.93 for Si, −1.98 for O and −1.42 for F. A line's dipole needn't follow from the mean Born charges, since their principal values run from 2.26 to 3.40 for Si, from −2.99 to −1.26 for O and from −1.62 to −1.01 for F."]}, "run_times": {"this_property": ["Our DFT code, r²SCAN DFPT Γ-point phonons, permittivity and Born charges with their ground state (30 atoms, 24 k-points): 18 min on 16 vCPUs (AMD EPYC)."]}}